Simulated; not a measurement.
{"formula": "ScCo3B2", "space_group": "P6/mmm", "property": "magnetic moments under pressure", "method": {"name": "r²SCAN, from cells of slightly less and more volume with the shape and atoms relaxed, at 0 K", "program": "dft", "known_error": "In our tests of r²SCAN on three strongly magnetic metals, the net moment's fall with pressure was within 12% of the measured one in two of them, but three times too small in YFe₂, and in 29 crystals whose d ln m/d ln V was 1 or more, another meta-GGA found no magnetic order in half, and typically differed by a factor of two in the rest."}, "notes": ["The remaining notes are on the crystal's structure and ground state.", "r²SCAN puts the magnetic metals Cr, Fe and Co too low in energy beside many of their compounds, so one that has been made can seem unstable, most of all where that element is among its competing phases.", "r²SCAN can give a metal moments that are too large, or that the real one lacks, and can choose the wrong order."], "values": {"log_moment_slope_with_log_volume": 3.17, "hydrostatic_bulk_modulus_GPa": 225}, "structure": {"cell": {"a": 4.917, "c": 2.892}, "sites": [["Sc", "1a", 0, 0, 0], ["Co", "3g", 0.5, 0, 0.5], ["B", "2c", "1/3", "2/3", 0]], "relaxed_in": "r²SCAN", "starting_structure": "a measured one from the Crystallography Open Database"}, "ground_state": {"method": "r²SCAN", "program": "dft", "energy_above_hull_meV_per_atom": 7, "magnetic_order": "antiferromagnetic"}, "notes_on_the_results": {"notes": ["With 2% less and more volume (steps of 0.02 in ln V), and the shape and atoms relaxed, in the same magnetic order, the pressure changes by +4.71 and −4.31 GPa, which is a bulk modulus of 225 GPa. Each 1% of volume changes a by 0.34% and c by 0.32%.", "The integral of the spin density's size, which is 0.31 μB per atom, changes by −6.15% when squeezed and by +6.52% when stretched, so d ln m/d ln V is 3.17."]}, "run_times": {"this_property": ["r²SCAN relaxation in a fixed cell, 6 runs (12 atoms, 672 k-points, spin-polarised): from 22 s (1 step) to 35 s (4 steps) on 16 vCPUs (AMD EPYC), summing to 2.7 min."]}}